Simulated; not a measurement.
{"formula": "BaCu3Si2", "space_group": "C2/m", "property": "Bader charges", "method": {"name": "r²SCAN, with Bader's analysis of the density", "program": "our DFT code", "known_error": "In our tests on over 100 crystals, our DFT code's and VASP's mean charges of an element differed by 0.01 e in the median, and by about 0.3 e at most, in perchlorates, where our DFT code's match a calculation with all the electrons."}, "notes": ["Sites are numbered by element in the order of the structure's list, and are given only where an element's atoms differ by 0.05 e or more.", "A Bader charge is not an oxidation state: in a salt it's usually smaller, and in an alloy it also counts how the atoms share the space.", "Our own script averages the atoms' charges, and gives any maximum of the density on a bond between two like atoms of a non-metal or metalloid to those atoms.", "Electrons between the atoms, as in an electride, count as an atom's unless the density has a maximum there."], "values": {"mean_charges_e": {"Ba": 1.18, "Cu": -0.17, "Si": -0.34}, "charges_of_unlike_sites_e": {"Cu1": -0.2, "Cu2": -0.18, "Cu3": -0.12}, "mean_basin_volumes_Å3": {"Ba": 25.7, "Cu": 14.1, "Si": 19.4}}, "structure": {"cell": {"a": 15.539, "b": 4.059, "c": 7.306, "beta": 111.98}, "sites": [["Ba", "4i", 0.1587, 0, 0.0729], ["Cu", "4i", 0.0235, 0, 0.3548], ["Cu", "4i", 0.3125, 0, 0.5519], ["Cu", "4i", 0.4162, 0, 0.3657], ["Si", "4i", 0.1723, 0, 0.6186], ["Si", "4i", 0.4773, 0, 0.8076]], "relaxed_in": "r²SCAN", "starting_structure": "a calculated one from the Alexandria database"}, "ground_state": {"method": "r²SCAN", "program": "our DFT code", "energy_above_hull_meV_per_atom": 66, "magnetic_order": "none"}, "run_times": {"this_property": ["Our DFT code, r²SCAN single point with Bader charges (12 atoms, 432 k-points): 24 s on 16 vCPUs (AMD EPYC)."]}}